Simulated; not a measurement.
{"title": "the first reaction of Cl₂ near the Si–Si back bond of (*Si)₂SiBr₂, on Si(100)-(2×1), with one Br on each dimer atom (after 1 Br₂)", "sort": "an etchant's first reaction at a bond", "process": "chemical etching, by neutral molecules or atoms in a vacuum, with no ions, light or solvent", "equation": "the surface + Cl₂(g) → Cl (on its neighbour Si41) + Cl (on the site's own Si49), with the surface's Si41–Si49 (the named bond) parted", "notation": "A star marks an atom that is bound to the rest of the solid, a dot a dangling bond, and (g) one molecule or atom in the gas.", "surface": "Si(100)-(2×1), with one Br on each dimer atom. The surface had already been through (*Si)₂(*SiBr)SiBr + Br₂(g) → (*Si)₂SiBr₂ + *SiBr₂. Each earlier step gave the lowest such product that a search found, whatever its barrier. Br82 also leans on Si49, at 2.5 Å, which the site's formula leaves out.", "molecules": ["Cl₂, chlorine"], "method": {"slab": "The slab was cut from the bulk crystal, with 7 atomic layers and an H-capped back. The lowest 2 layers and their H are held. For this record DFT relaxed all but the 32 held atoms of the slab's 82 (Si₅₆H₁₆Br₁₀), in a periodic cell of 10.87 by 10.87 Å at 90° (1.18 nm²) that is 27.5 Å high. The cell's sides and the held atoms' places were set beforehand, with our DFT code, another plane-wave PAW code.", "dft": "Plane-wave PAW DFT in VASP 6.6.1, with a cutoff of 500 eV, a 2×2 mesh of k-points shifted from Γ by 0.5 and 0.5 of a step, Gaussian smearing of 0.01 eV and a dipole correction. Each gas is one molecule in a box, at the same cutoff. The PAW datasets are VASP's Br_GW, Cl_h, H_GW and Si, whose projectors are applied in real space on slabs. Structures were converged on r²SCAN+rVV10's own forces, to 0.03 eV/Å unless a doubt says otherwise, by our optimiser, in which a learned potential only chooses the next point. Each energy is then a single point from a fresh start, with its total moment held at a whole number. Where a closed shell on a slab had orbitals that polarise easily, or a narrow gap, a start with opposed moments was tried too, and a triplet if that won, if the gap was narrow or, in r²SCAN+rVV10, if one atom had filled and empty levels close together. A molecule with a small gap was tried at other total moments. Other methods began from r²SCAN+rVV10's moments, and on a slab kept an open shell's total. The lowest state is given, and that search can miss a lower one. The values in HSE06-D3(BJ), rev-vdW-DF2 and RPBE are such single points on r²SCAN+rVV10's structures, and not those methods' own minima or saddles. RPBE has no dispersion term, so can put a state that dispersion binds, as it does a large adsorbed molecule, far too high. Short launches in RPBE start each run, seed its spins, and print the charges of r²SCAN+rVV10's orbitals, which they then hold still. Their energies and forces, of which VASP can warn, aren't used. HSE06's exact exchange is on VASP's coarser grid (PRECFOCK = Fast), which by an estimate puts about 1% of such cases off by 0.02 to 0.05 eV, or over 10% of a small value.", "search": "Paths were searched with the potential PET-MAD (PET-MAD-S 1.6, learned from r²SCAN without spin), with D3(BJ) added. From 5 choices of reacting atoms it relaxed 102 poses with the bonds half made, tried to climb from 18 of them to saddles, and drove the bonds from 10 other starts, and found 4 paths, repeats included. The choices were of these sorts: end on; side on. 2 of the lowest paths were then tried in DFT. The record gives one that runs downhill from the gas if there is one, and otherwise the lowest, preferring those without side reactions. Each saddle has a negative curvature in DFT, and was followed down on both sides. A lower path, or another reaction altogether, may exist. Any barrier between the gas and the path's start wasn't searched for in DFT. Beside those counts, a second search from 40 new starts, with another learned potential, offered DFT no further path. Paths that begin after some other reaction were refused. That was so for 5 of the first search's tries, so another reaction may come first.", "clusters": "A value “on a cluster” is the slab's in HSE06-D3(BJ), plus the named method's less HSE06-D3(BJ)'s on H15Br3Cl2Si9, which is cut from each structure around the reacting atoms, with H on its 15 cut bonds. A gas is its own cluster. Those runs are PySCF's, all-electron and scalar-relativistic (X2C), with density fitting and no counterpoise correction. The functionals are in x2c-TZVPPall with added diffuse functions, and the VV10 and rVV10 terms are evaluated on densities that were converged without them. Whatever the cluster leaves out, such as most of a molecule's binding by dispersion, stays the hybrid's. As a test of the cut, the change from r²SCAN+rVV10 to HSE06-D3(BJ) in the barrier differs by 0.08 eV between cluster and slab, or 6% of that value. In six steps of deposition, ωB97M-V's values on a cluster lay a mean 0.07 eV (6%) from its values on the whole slab in our DFT code, mostly binding more, and 0.19 eV (25%) for one adsorption.", "zero_point_terms": "They are harmonic, from the vibrations of 11 atoms at and around the reacting bonds, with all the others held. DFT's are from central differences of 0.03 Å, which soften the turning of an X–H, so that a free H₂'s or HF's reads up to about 200i cm⁻¹. "}, "known_errors": ["Where 17 saddles from the same search were set against experiments, mostly for small molecules on silicon and metals, r²SCAN+rVV10's energy from the gas was off by 0.38 eV on average (70% of their mean size), and too low in 16. Against seven measured activation energies of eliminations from silanes, halodisilanes and germanes in the gas, r²SCAN+rVV10 with zero-point terms was off by 0.18 eV on average (8%), and missed our mark on the changes between like reactions (0.28 eV off, or about 100% of their mean size). On those molecules ωB97M-V (7%) and CCSD(T) (5%) met our marks. The highest step of one atom's removal didn't predict the measured activation energies of eight whole etches of Si and SiO₂, and missed our mark. Three of those, all by halogens or their atoms, had a stage for which no path to a stable product was found, and the other five were off by 0.8 eV on average (about 80%). These checks, and any counts of repeated searches, are from calculations in our DFT code, another code. The quickest 26 of 28 steps that were searched afresh in both codes had the same sort of outcome, though in one a search found only a part of the path. Their r²SCAN+rVV10 barriers and other energies differed by a mean 0.018 eV (under 2%), and by at most 0.05 eV but for two reaction energies (0.13 and 0.28 eV), whose searches probably found different products. The other 2 weren't compared.", "In a random 44 steps with a whole barrier, a harder search from another seed moved that by a mean 0.04 eV (3%), and lowered no highest saddle by over 0.05 eV, but in two it found only a barrier 0.3 or 0.5 eV (5 or 48%) higher. Of eight with a partial or stray path, it lowered one by 1.05 eV (75% of those barriers' mean). Of 11 with no barrier, it gave a saddle in one. ", "Energies are electronic ones, extrapolated to no smearing, with no zero-point, thermal or entropy terms and no spin–orbit coupling. They hold for this slab and coverage, and the slab's size wasn't varied for this case.", "A surface that earlier steps prepared may not be in its lowest form. ", "Only this bond was searched, so the etchant may react more easily at another. "], "doubts": ["Some of these results are doubtful; see the notes after them."], "reacting_bonds": {"mechanism_searched": "A search for the cleavage of just this bond found no path from the whole etchant and surface. So this one asked only for one Cl–Cl bond's parting beside it, and the equation tells what followed.", "how_the_search_began": "side on", "bonds_to_break": ["Cl83–Cl84"], "pairs_that_the_search_drew_together": ["Si49–Cl83", "Si41–Cl84"], "bonds_free_to_break_or_stay": ["Si49–Si41"]}, "outcome": "One saddle was found on the path.", "values": [{"quantity": "barrier", "definition": "The energy of the saddle less that of the adsorbed complex. The path itself starts 0.42 eV above the latter, and no barrier between those two was calculated.", "eV": {"r²SCAN+rVV10": 1.38, "HSE06-D3(BJ)": 1.29, "rev-vdW-DF2": 1.23, "RPBE": 2.01, "ωB97M-V on a cluster": 1.22}, "agreement": "The slab's 3 methods with dispersion span 0.15 eV, or 11% of r²SCAN+rVV10's value.", "zero_point_term_to_add_eV": {"r²SCAN+rVV10": 0.01}}, {"quantity": "saddle's energy from the gas", "definition": "The energy of the saddle less that of the reactants apart. It's negative where the saddle lies below the gas's level.", "eV": {"r²SCAN+rVV10": 1.07, "HSE06-D3(BJ)": 1.01, "rev-vdW-DF2": 0.9, "RPBE": 2.06, "ωB97M-V on a cluster": 1.02}, "agreement": "The slab's 3 methods with dispersion agree on the sign, and span 0.17 eV, or 16% of r²SCAN+rVV10's value. RPBE, without dispersion, has the same sign as r²SCAN+rVV10.", "zero_point_term_to_add_eV": {"r²SCAN+rVV10": 0.02}}, {"quantity": "reverse barrier", "definition": "The energy of the saddle less that of the path's end.", "eV": {"r²SCAN+rVV10": 3.4, "HSE06-D3(BJ)": 3.31, "rev-vdW-DF2": 3.02, "RPBE": 2.97, "ωB97M-V on a cluster": 3.63}, "agreement": "The slab's 3 methods with dispersion span 0.38 eV, or 11% of r²SCAN+rVV10's value.", "zero_point_term_to_add_eV": {"r²SCAN+rVV10": -0.04}}, {"quantity": "largest rise", "definition": "Each method's own largest rise from one state to a later one, between the reactants and the products, among the states that it calculated. In r²SCAN+rVV10 it's from the adsorbed complex to the saddle.", "eV": {"r²SCAN+rVV10": 1.38, "HSE06-D3(BJ)": 1.29, "rev-vdW-DF2": 1.23, "RPBE": 2.06, "ωB97M-V on a cluster": 1.22}, "agreement": "The slab's 3 methods with dispersion span 0.15 eV, or 11% of r²SCAN+rVV10's value.", "zero_point_term_to_add_eV": {"r²SCAN+rVV10": 0.01}}, {"quantity": "adsorption energy", "definition": "The energy of the adsorbed complex less that of the reactants apart. It's negative where the gas binds, before it reacts. Only places near the reacting sites were searched.", "eV": {"r²SCAN+rVV10": -0.32, "HSE06-D3(BJ)": -0.28, "rev-vdW-DF2": -0.34, "RPBE": 0.05, "ωB97M-V on a cluster": -0.2}, "agreement": "The slab's 3 methods with dispersion agree on the sign, and span 0.06 eV, or 19% of r²SCAN+rVV10's value. RPBE, without dispersion, has the opposite sign to r²SCAN+rVV10.", "zero_point_term_to_add_eV": {"r²SCAN+rVV10": 0.01}}, {"quantity": "reaction energy", "definition": "The energy of the path's end less that of the reactants apart. It's negative where the step releases energy. The product is the minimum in which this path ends, and may not be the lowest.", "eV": {"r²SCAN+rVV10": -2.33, "HSE06-D3(BJ)": -2.3, "rev-vdW-DF2": -2.13, "RPBE": -0.91, "ωB97M-V on a cluster": -2.61}, "agreement": "The slab's 3 methods with dispersion agree on the sign, and span 0.20 eV, or 9% of r²SCAN+rVV10's value. RPBE, without dispersion, has the same sign as r²SCAN+rVV10.", "zero_point_term_to_add_eV": {"r²SCAN+rVV10": 0.06}}], "rate_constants": {"about": "log₁₀ of rates in s⁻¹ over one saddle at one site, by harmonic transition-state theory. Each takes its method's energies, and r²SCAN+rVV10's quantum vibrations of the atoms that the zero-point terms cover, with those under 50 cm⁻¹ raised to that. The spread is that of the methods with dispersion. It isn't the whole error, since tunnelling, other paths, anharmonic motion and the other atoms' entropy are left out. None is given where a barrier is too low for the theory, or from a molecule that the method binds by under 3kT. They haven't been checked against measurements, and aren't rates of growth or etching.", "tables": [{"of": "From the gas over the saddle. It's for a free site and an ideal gas at 1 Torr, and holds while adsorbed molecules mostly desorb again. None is given where they would mostly fill the site.", "rates": [{"celsius": 25, "log10_per_second": {"r²SCAN+rVV10": -16.9, "HSE06-D3(BJ)": -16.0, "rev-vdW-DF2": -14.1, "RPBE": -33.7, "ωB97M-V on a cluster": -16.1}, "spread_in_decades": 2.8}, {"celsius": 250, "log10_per_second": {"r²SCAN+rVV10": -8.8, "HSE06-D3(BJ)": -8.3, "rev-vdW-DF2": -7.2, "RPBE": -18.4, "ωB97M-V on a cluster": -8.4}, "spread_in_decades": 1.6}, {"celsius": 600, "log10_per_second": {"r²SCAN+rVV10": -4.4, "HSE06-D3(BJ)": -4.1, "rev-vdW-DF2": -3.4, "RPBE": -10.1, "ωB97M-V on a cluster": -4.1}, "spread_in_decades": 1.0}]}, {"of": "From the adsorbed complex over the saddle. The molecule can desorb instead, so this doesn't rank gases by how readily they react.", "rates": [{"celsius": 25, "log10_per_second": {"r²SCAN+rVV10": -11.8, "HSE06-D3(BJ)": -10.2, "rev-vdW-DF2": -9.2, "RPBE": null, "ωB97M-V on a cluster": -9.0}, "spread_in_decades": 2.8}, {"celsius": 250, "log10_per_second": {"r²SCAN+rVV10": -1.7, "HSE06-D3(BJ)": -0.8, "rev-vdW-DF2": -0.3, "RPBE": null, "ωB97M-V on a cluster": -0.1}, "spread_in_decades": 1.6}, {"celsius": 600, "log10_per_second": {"r²SCAN+rVV10": 3.6, "HSE06-D3(BJ)": 4.2, "rev-vdW-DF2": 4.5, "RPBE": null, "ωB97M-V on a cluster": null}}]}, {"of": "Backwards from the path's end over the saddle.", "rates": [{"celsius": 25, "log10_per_second": {"r²SCAN+rVV10": -43.8, "HSE06-D3(BJ)": -42.3, "rev-vdW-DF2": -37.5, "RPBE": -36.6, "ωB97M-V on a cluster": -47.7}, "spread_in_decades": 10.2}, {"celsius": 250, "log10_per_second": {"r²SCAN+rVV10": -19.2, "HSE06-D3(BJ)": -18.4, "rev-vdW-DF2": -15.6, "RPBE": -15.1, "ωB97M-V on a cluster": -21.4}, "spread_in_decades": 5.8}, {"celsius": 600, "log10_per_second": {"r²SCAN+rVV10": -6.1, "HSE06-D3(BJ)": -5.6, "rev-vdW-DF2": -4.0, "RPBE": -3.7, "ωB97M-V on a cluster": -7.5}, "spread_in_decades": 3.5}]}]}, "states": {"about": "All of these are r²SCAN+rVV10's, unless a key names another method. An atom's number is its place in the cell, and a bonded neighbour is any atom within about 1.3 times the sum of the covalent radii, which at a saddle can be a mere contact. Energies count from the surface before the step, with any arriving gas far away. An imaginary wavenumber is from DFT's curvature along a direction that the optimiser's model gave, so its size is roughly a lower limit. A slab's gap and edges are those of the whole thin slab at its k-points, surface states and underside included, so they aren't the material's own. Those points omit Γ, so they can overstate even the slab's gap, and serve only to compare states. Where a molecule has no bound empty level, its LUMO is a state of its box. The dipole is the whole cell's, and is positive where its positive end is on top. Bader's charges are left out where their basins were doubtful, and on a slab with covalent bonds between like atoms, where their signs can mislead. Hirshfeld's are on another scale, and are usually several times smaller. ", "in_order": [{"state": "the surface before the step", "is": "a minimum", "lengths_Å": {"Si49–Si41": 2.44}, "bonded_neighbours_Å": {"Si41": "Si34 2.37, Si50 2.39, Si37 2.40, Si49 2.44", "Si49": "Br81 2.32, Br73 2.36, Br82 2.54, Si48 2.40, Si41 2.44"}, "hirshfeld_charges_e": {"Si41": -0.01, "Si49": 0.15}, "gap_eV": {"r²SCAN+rVV10": 1.41, "HSE06-D3(BJ)": 1.85}, "band_edges_from_the_vacuum_eV": {"r²SCAN+rVV10": {"highest_filled": -5.82, "lowest_empty": -4.41}, "HSE06-D3(BJ)": {"highest_filled": -6.13, "lowest_empty": -4.28}}, "dipole_e_Å": -0.46}, {"state": "the arriving gas", "is": "a molecule of Cl₂", "lengths_Å": {"Cl83–Cl84": 1.99}, "bonded_neighbours_Å": {"Cl83": "Cl84 1.99", "Cl84": "Cl83 1.99"}, "hirshfeld_charges_e": {"Cl83": 0.0, "Cl84": 0.0}, "homo_lumo_gap_eV": {"r²SCAN+rVV10": 3.5, "HSE06-D3(BJ)": 4.8}}, {"state": "the adsorbed complex", "is": "a minimum off the path, the lowest that was found with the gas whole, which may lie at another site", "energy_eV": -0.32, "lengths_Å": {"Cl83–Cl84": 2.03, "Cl83–Br81": 2.97, "Cl83–Br82": 3.52}, "bonded_neighbours_Å": {"Br81": "Si49 2.37", "Br82": "Si52 2.31, Si49 2.50", "Cl83": "Cl84 2.03", "Cl84": "Cl83 2.03"}, "hirshfeld_charges_e": {"Br81": -0.1, "Br82": 0.09, "Cl83": -0.03, "Cl84": -0.05}, "gap_eV": {"r²SCAN+rVV10": 1.42, "HSE06-D3(BJ)": 1.86}, "dipole_e_Å": -0.65}, {"state": "the path's start", "is": "a minimum", "energy_eV": 0.1, "lengths_Å": {"Cl83–Cl84": 1.99, "Si49–Cl83": 5.47, "Si41–Cl84": 5.96, "Si49–Si41": 2.41}, "other_bonds_since_the_reactants": "Si49–Br82 parted"}, {"state": "the saddle", "is": "a saddle", "energy_eV": 1.07, "lengths_Å": {"Cl83–Cl84": 2.05, "Si49–Cl83": 4.46, "Si41–Cl84": 3.11, "Si49–Si41": 2.55}, "bonded_neighbours_Å": {"Si41": "Si50 2.40, Si34 2.43, Si37 2.43, Si49 2.55", "Si49": "Br73 2.22, Br81 2.29, Si48 2.31, Si41 2.55, Cl84 2.70", "Cl83": "Cl84 2.05", "Cl84": "Cl83 2.05, Si49 2.70"}, "hirshfeld_charges_e": {"Si41": 0.01, "Si49": 0.12, "Cl83": -0.03, "Cl84": 0.03}, "gap_eV": {"r²SCAN+rVV10": 1.05, "HSE06-D3(BJ)": 1.65}, "dipole_e_Å": -0.46, "other_bonds_since_the_reactants": "Si49–Br82 parted"}, {"state": "the path's end", "is": "a minimum", "energy_eV": -2.33, "lengths_Å": {"Cl83–Cl84": 3.16, "Si49–Cl83": 2.09, "Si41–Cl84": 2.12, "Si49–Si41": 4.43}, "bonded_neighbours_Å": {"Si41": "Cl84 2.12, Si34 2.32, Si50 2.33, Si37 2.37", "Si49": "Cl83 2.09, Br73 2.23, Br81 2.23, Br82 2.71, Si48 2.51", "Cl83": "Si49 2.09", "Cl84": "Si41 2.12"}, "hirshfeld_charges_e": {"Si41": 0.08, "Si49": 0.18, "Cl83": -0.13, "Cl84": -0.03}, "gap_eV": {"r²SCAN+rVV10": 1.63, "HSE06-D3(BJ)": 2.09}, "dipole_e_Å": -0.57}]}, "structures": {"about": "Positions in Å of the reacting groups and the atoms that hold them, with the vacuum along +z. The minima and saddles are r²SCAN+rVV10's. The slab is periodic in its plane, so two bonded atoms may be printed a cell apart.", "the path's start": "Si34 2.75 8.09 12.52; Si37 5.49 5.36 12.27; Si41 4.18 6.57 13.76; Si48 1.21 4.01 13.66; Si49 2.71 5.13 15.02; Si50 5.95 7.60 14.94; Br73 2.05 6.74 16.34; Br81 2.68 3.42 16.59; Br82 5.46 4.78 16.58; Cl83 2.76 7.91 19.74; Cl84 3.53 6.07 19.66", "the saddle": "Si34 2.75 8.11 12.53; Si37 5.39 5.39 12.43; Si41 4.05 6.68 13.99; Si48 1.30 3.91 13.53; Si49 2.43 5.09 15.16; Si50 6.00 7.67 14.97; Br73 0.43 5.70 15.91; Br81 2.67 3.47 16.76; Br82 5.49 4.65 16.52; Cl83 2.91 7.41 18.95; Cl84 3.15 6.98 16.96", "the path's end": "Si34 2.75 8.28 12.21; Si37 5.35 5.37 12.29; Si41 4.15 6.99 13.54; Si48 1.38 3.90 14.16; Si49 1.96 4.55 16.52; Si50 5.94 7.69 14.85; Br73 -0.23 4.93 16.74; Br81 2.54 2.73 17.68; Br82 4.60 4.64 15.89; Cl83 2.59 5.97 17.91; Cl84 2.51 6.83 14.87"}, "notes_on_the_results": {"doubts": ["The layer is crowded, with a Br of the reacting atom 3.16 Å from another atom's, and the energies include that strain or its relief.", "The path's start lies 0.42 eV above the adsorbed complex. No path up to it was converged, so a higher saddle may lie there.", "By the path's start, Si49–Br82 parted too. The search didn't ask for that, and the energies include it.", "Before the step Br82 bridges the reacting atom and another, which the site's formula doesn't show."]}, "run_times": ["search for the lowest product with the learned potential PET-MAD and D3(BJ), 2 runs (82 to 84 atoms): 222 to 259 s each on 16 vCPUs (AMD EPYC).", "relaxations with the learned potential PET-MAD and D3(BJ) (82 atoms): 202 s on 8 vCPUs (AMD EPYC).", "search for the step's paths with the learned potential PET-MAD and D3(BJ), 2 runs (84 atoms): 1,524 to 4,145 s each on 16 vCPUs (AMD EPYC, Intel Xeon).", "starts for a second search with the learned potential PET-MAD and D3(BJ), 2 runs (84 atoms): 177 to 232 s each on 8 vCPUs (AMD EPYC, Intel Xeon).", "searches for saddles and their ends with a learned potential, and not DFT, 2 runs (84 atoms): 150 to 278 s each on one shared H100.", "single points of a molecule or a capped cluster in HSE06-D3(BJ), ωB97M-V, r²SCAN+rVV10, in a triple-zeta basis, in PySCF, 4 runs (27 to 29 atoms): 439 to 599 s each on 16 vCPUs (AMD EPYC, Intel Xeon).", "single points of a molecule or a capped cluster in HSE06-D3(BJ), ωB97M-V, r²SCAN+rVV10, in a triple-zeta basis, in PySCF (2 atoms): 11 s on 8 vCPUs (Intel Xeon).", "search for open lines to the bond with the learned potential PET-MAD and D3(BJ) (84 atoms): 274 s on 16 vCPUs (Intel Xeon).", "first guesses at the step's saddles with the learned potential PET-MAD and D3(BJ) (84 atoms): 218 s on 16 vCPUs (AMD EPYC).", "relaxations with a learned potential, and not DFT (84 atoms): 17 s on one shared H100.", "checks of the proposed structures with the learned potential PET-MAD and D3(BJ) (84 atoms): 15 s on 8 vCPUs (Intel Xeon).", "search for an intact product with the learned potential PET-MAD and D3(BJ) (84 atoms): 327 s on 16 vCPUs (AMD EPYC)."]}